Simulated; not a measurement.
{"material": "amorphous SiO₂/largely crystalline HfO₂ with an oxide layer of 75% Y and 25% B", "family": "dipole layers between amorphous silica and largely crystalline hafnia", "design": {"dopant": "Y", "codopant": "B", "share": 25}, "added_cations_1e14_per_cm2": {"B": 1.81, "Y": 5.44}, "method": "Learned potentials made this structure. NEP89 quenched the two films, and PET-MAD relaxed them, and then, with every mass set to 25 u, melted the middle of the stack at 5000 K, held it at 3200 K for 4.5 ps, cooled it to 1400 K in 9 ps and then to 100 K, and relaxed it. r²SCAN at 500 eV (PAW, Γ point, dipole correction) then relaxed it for up to 12 steps, towards 0.12 eV/Å. Atoms tagged 0 stayed where the potentials put them, and those tagged 2 moved as one body. The undoped stacks' and crystalline oxides' values were calculated beforehand in the DFT code, with the same PAW files. A threshold shift is the vacuum step of a blank, which is the same stack with a layer of HfO₂, less this stack's.", "check_against_measurements": "This method missed its check: for six elements, differences between mean shifts were 0.32 V off, where 0.25 was allowed and predicting no change gives 0.44. That supports a large change's direction, and not its size. The other quantities are unchecked. No measured shift was compared for B. Measured with Y alone, in other stacks: −0.14 V for 0.1 nm of its oxide, and −0.22 V for 0.7 nm (Zheng et al., IEEE Transactions on Electron Devices, 2022).", "limits": "There is no silicon channel, gate metal or fixed charge, and the layer was put at the interface by hand. The potentials have no explicit long-range electrostatics. PET-MAD's energies favour large dipoles more than r²SCAN's do, so it probably exaggerates differences between layers. The slab's free faces can set its gap. The melt's height is fixed by an assumed volume for each oxide, which the added thickness mostly repeats.", "note": "This is one small glass. Its step scatters from glass to glass by 0.6 to 1.2 V, depending on the layer, so only the mean of many is a prediction. A state's shares are as the DFT code divides it among the atoms, and another division would give other shares.", "zero_of_the_shifts": "The blank only adds HfO₂ to HfO₂, which should shift nothing, yet its vacuum step lies 0.26 ± 0.05 V from that of the stack with no layer, for an unknown cause. So the zero of these shifts is unsure by about that much, and those from the blank were mostly more negative than the measured ones.", "threshold_shift_of_all_cells_V": {"mean": -0.289, "standard_error": 0.069, "cells": 127, "mean_from_the_stack_with_no_layer": -0.021}, "r2SCAN": {"vacuum_step_hafnia_less_silica_eV": -1.569, "slab_gap_eV": 4.376, "highest_filled_state_shares": {"Si": 0.01, "O": 0.93, "Hf": 0.04, "Y": 0.01, "B": 0.0}, "lowest_empty_state_shares": {"Si": 0.0, "O": 0.39, "Hf": 0.61, "Y": 0.0, "B": 0.0}, "threshold_shift_V": -0.833, "largest_force_left_eV_per_angstrom": 0.083, "dopants": {"B": {"effective_coordination_number": 2.99, "oxygen_bond_angstrom": 1.37, "share_of_its_oxygens_on_Si": 0.0, "share_of_its_oxygens_on_Hf": 1.0}, "Y": {"effective_coordination_number": 4.91, "oxygen_bond_angstrom": 2.231, "share_of_its_oxygens_on_Si": 0.44, "share_of_its_oxygens_on_Hf": 0.63}}, "Si_O_Si_bridges": 42, "oxygens_on_one_Si": 12, "O_O_bonds": 0}, "structure_from_the_learned_potentials": {"cell_angstrom": [10.5, 10.5, 29.0], "elements": "Si O O O O O Si Si Si O O Si O O O O Si O Si O O Si Si O O O Si O O Si O O Si Si O Si O Si O O Si Si Si O O O O O Si O O O O O O O O O Si O O O Si O Si O Si O O O Si O Hf Hf Hf O O O O O O O O O O O O Hf Hf Hf O O Hf Hf Hf O Hf Hf O Hf Hf O O O O O Hf O O O Hf Hf O Hf O O O Hf O Hf O O O O O O O O Hf O O O O O O Hf Hf Hf O Hf O O O O Y O Y O O O O Y Y O O B Y B O O O Y O O", "tags": "11100010111010010101100000010100011110001100100101010010101101101001010122221122211221111112112221212121112211112111221221111222221221212221112211111111111111111111", "positions_angstrom": [[9.674, 4.614, 11.206], [9.031, 5.049, 9.784], [5.511, 9.178, 9.962], [1.648, 9.165, 5.574], [3.771, 7.743, 5.196], [7.476, 1.032, 5.837], [2.739, 0.999, 13.689], [8.667, 5.42, 8.25], [3.864, 8.411, 13.684], [4.743, 0.064, 18.561], [5.338, 3.334, 11.446], [5.131, 8.196, 5.983], [0.47, 9.045, 11.95], [7.151, 5.95, 8.13], [3.136, 3.356, 7.14], [4.956, 8.141, 14.857], [9.757, 3.975, 6.228], [8.639, 3.599, 12.04], [4.71, 3.02, 7.112], [3.029, 2.807, 10.532], [1.856, 4.531, 9.148], [0.182, 9.459, 6.19], [2.316, 7.725, 5.893], [6.136, 0.165, 7.86], [9.752, 8.157, 5.853], [8.655, 4.036, 7.417], [6.038, 0.501, 6.3], [2.761, 9.779, 10.613], [9.465, 2.635, 5.423], [1.965, 4.035, 10.684], [4.958, 1.707, 6.174], [1.26, 6.576, 5.473], [10.224, 6.617, 6.038], [4.106, 8.822, 10.692], [4.092, 1.89, 13.31], [4.612, 2.543, 10.213], [6.307, 3.406, 13.892], [5.891, 5.716, 7.142], [1.317, 1.88, 8.441], [0.708, 3.971, 6.945], [6.119, 0.116, 9.513], [4.921, 3.285, 13.061], [0.189, 0.71, 8.6], [9.818, 6.382, 7.609], [7.521, 0.524, 10.206], [0.458, 9.828, 7.766], [9.933, 0.17, 5.474], [4.959, 0.989, 10.292], [9.016, 1.282, 6.191], [1.961, 1.784, 14.84], [6.062, 6.858, 5.968], [1.707, 0.871, 12.392], [9.345, 1.273, 7.811], [4.539, 5.926, 8.033], [3.603, 7.503, 9.887], [2.402, 7.455, 7.503], [10.032, 5.846, 12.099], [9.585, 5.311, 5.3], [1.358, 10.191, 11.32], [2.415, 5.203, 11.672], [4.741, 8.423, 7.554], [4.044, 4.58, 13.528], [8.375, 10.401, 14.808], [5.104, 2.772, 8.656], [2.696, 5.469, 13.278], [5.697, 9.625, 5.477], [1.774, 3.389, 8.01], [0.432, 3.532, 11.025], [5.662, 4.224, 6.542], [2.899, 7.09, 13.505], [3.788, 7.325, 8.31], [0.204, 0.435, 10.23], [4.366, 4.47, 23.364], [7.866, 9.723, 23.382], [6.116, 1.806, 22.267], [7.866, 0.691, 21.99], [2.536, 7.273, 20.107], [9.481, 0.124, 16.036], [6.118, 8.428, 23.751], [4.367, 3.217, 21.779], [7.87, 8.472, 21.797], [6.085, 4.531, 19.89], [2.667, 9.817, 19.795], [6.114, 5.617, 23.796], [6.113, 0.372, 23.803], [5.807, 1.723, 19.976], [7.997, 6.059, 18.888], [2.323, 6.057, 18.175], [4.324, 8.565, 19.673], [6.01, 6.097, 18.255], [9.196, 7.348, 16.584], [4.366, 0.69, 21.982], [8.05, 4.332, 13.907], [0.826, 3.472, 19.655], [4.366, 9.724, 23.379], [0.866, 0.691, 21.983], [0.866, 4.472, 23.369], [8.162, 4.163, 19.923], [4.368, 8.47, 21.795], [0.055, 8.838, 16.56], [7.864, 4.47, 23.367], [8.456, 3.495, 18.075], [2.616, 0.374, 23.8], [9.651, 2.193, 20.128], [0.546, 10.17, 18.341], [2.652, 4.59, 19.525], [2.618, 7.06, 22.276], [9.612, 3.178, 23.742], [8.31, 10.061, 18.747], [6.443, 8.139, 17.707], [4.403, 3.354, 19.651], [0.947, 8.651, 19.708], [9.619, 8.43, 23.752], [9.005, 5.353, 17.162], [9.619, 7.847, 20.105], [7.916, 6.221, 13.863], [7.867, 5.946, 21.984], [9.615, 1.809, 22.271], [1.138, 7.666, 17.935], [9.618, 7.061, 22.277], [2.618, 5.619, 23.797], [0.528, 5.008, 17.639], [3.268, 9.936, 13.994], [9.977, 4.845, 20.15], [2.641, 2.082, 20.118], [2.617, 3.178, 23.735], [0.861, 3.218, 21.785], [9.617, 0.373, 23.804], [2.616, 1.807, 22.265], [7.866, 3.218, 21.782], [0.912, 2.276, 17.93], [9.616, 5.618, 23.797], [0.868, 5.943, 21.983], [7.018, 5.677, 16.507], [0.866, 8.469, 21.795], [7.729, 8.441, 19.545], [0.866, 9.725, 23.378], [6.117, 7.061, 22.275], [6.115, 3.176, 23.736], [2.419, 0.775, 18.301], [5.954, 7.255, 20.135], [1.458, 5.004, 14.168], [4.367, 5.943, 21.978], [2.616, 8.431, 23.749], [9.333, 1.266, 18.091], [8.524, 0.992, 13.619], [7.193, 7.619, 15.377], [4.098, 7.14, 18.099], [9.331, 4.136, 15.45], [2.88, 4.58, 16.627], [0.926, 8.323, 15.01], [1.085, 3.553, 15.729], [4.968, 9.728, 16.441], [8.693, 8.893, 14.227], [2.916, 10.188, 16.8], [3.8, 3.789, 17.224], [10.278, 7.58, 13.351], [5.622, 0.413, 19.578], [3.684, 2.503, 17.705], [4.535, 8.547, 12.215], [6.905, 10.216, 15.502], [8.879, 1.345, 11.584], [4.862, 4.417, 17.814], [6.083, 9.804, 20.22]]}, "structure_after_r2SCAN": {"cell_angstrom": [10.5, 10.5, 29.0], "elements": "Si O O O O O Si Si Si O O Si O O O O Si O Si O O Si Si O O O Si O O Si O O Si Si O Si O Si O O Si Si Si O O O O O Si O O O O O O O O O Si O O O Si O Si O Si O O O Si O Hf Hf Hf O O O O O O O O O O O O Hf Hf Hf O O Hf Hf Hf O Hf Hf O Hf Hf O O O O O Hf O O O Hf Hf O Hf O O O Hf O Hf O O O O O O O O Hf O O O O O O Hf Hf Hf O Hf O O O O Y O Y O O O O Y Y O O B Y B O O O Y O O", "tags": "11100010111010010101100000010100011110001100100101010010101101101001010122221122211221111112112221212121112211112111221221111222221221212221112211111111111111111111", "positions_angstrom": [[9.624, 4.516, 11.182], [9.028, 5.038, 9.776], [5.517, 9.156, 9.953], [1.648, 9.165, 5.574], [3.771, 7.743, 5.196], [7.476, 1.032, 5.837], [2.664, 0.91, 13.654], [8.667, 5.42, 8.25], [3.762, 8.308, 13.616], [4.534, -0.122, 18.387], [5.232, 3.348, 11.438], [5.131, 8.196, 5.983], [0.502, 8.92, 11.798], [7.151, 5.95, 8.13], [3.136, 3.356, 7.14], [4.817, 7.985, 14.799], [9.757, 3.975, 6.228], [8.548, 3.508, 11.958], [4.71, 3.02, 7.112], [2.98, 2.692, 10.481], [1.839, 4.505, 9.167], [0.182, 9.459, 6.19], [2.316, 7.725, 5.893], [6.136, 0.165, 7.86], [9.752, 8.157, 5.853], [8.655, 4.036, 7.417], [6.038, 0.501, 6.3], [2.785, 9.797, 10.551], [9.465, 2.635, 5.423], [1.917, 3.916, 10.669], [4.958, 1.707, 6.174], [1.26, 6.576, 5.473], [10.224, 6.617, 6.038], [4.104, 8.807, 10.664], [3.984, 1.828, 13.255], [4.584, 2.51, 10.197], [6.213, 3.259, 13.868], [5.891, 5.716, 7.142], [1.317, 1.88, 8.441], [0.708, 3.971, 6.945], [6.14, 0.088, 9.503], [4.826, 3.222, 13.047], [0.189, 0.71, 8.6], [9.818, 6.382, 7.609], [7.566, 0.45, 10.158], [0.458, 9.828, 7.766], [9.933, 0.17, 5.474], [5.018, 0.981, 10.305], [9.016, 1.282, 6.191], [1.871, 1.658, 14.811], [6.062, 6.858, 5.968], [1.63, 0.769, 12.371], [9.345, 1.273, 7.811], [4.539, 5.926, 8.033], [3.59, 7.483, 9.884], [2.402, 7.455, 7.503], [9.992, 5.692, 12.137], [9.585, 5.311, 5.3], [1.357, 10.124, 11.248], [2.368, 5.058, 11.675], [4.741, 8.423, 7.554], [3.985, 4.519, 13.561], [8.221, 10.275, 14.669], [5.104, 2.772, 8.656], [2.618, 5.369, 13.268], [5.697, 9.625, 5.477], [1.774, 3.389, 8.01], [0.37, 3.418, 10.98], [5.662, 4.224, 6.542], [2.802, 7.0, 13.404], [3.788, 7.325, 8.31], [0.207, 0.405, 10.21], [4.134, 4.249, 23.171], [7.634, 9.502, 23.189], [5.883, 1.585, 22.074], [7.634, 0.47, 21.796], [2.31, 7.06, 19.921], [9.324, -0.032, 15.898], [5.885, 8.207, 23.558], [4.135, 2.996, 21.586], [7.637, 8.251, 21.604], [5.848, 4.345, 19.724], [2.455, 9.612, 19.624], [5.881, 5.397, 23.603], [5.88, 0.151, 23.61], [5.59, 1.522, 19.801], [7.774, 5.873, 18.724], [2.13, 5.874, 18.032], [4.105, 8.36, 19.49], [5.806, 5.901, 18.052], [9.064, 7.205, 16.412], [4.134, 0.469, 21.789], [7.906, 4.262, 13.805], [0.597, 3.296, 19.472], [4.133, 9.504, 23.186], [0.633, 0.47, 21.79], [0.633, 4.251, 23.176], [7.923, 3.969, 19.749], [4.136, 8.249, 21.602], [-0.067, 8.701, 16.405], [7.632, 4.249, 23.174], [8.255, 3.325, 17.898], [2.383, 0.153, 23.607], [9.43, 1.993, 19.942], [0.308, 10.004, 18.212], [2.459, 4.382, 19.361], [2.385, 6.839, 22.083], [9.38, 2.957, 23.549], [8.023, 9.915, 18.561], [6.241, 7.962, 17.526], [4.192, 3.159, 19.469], [0.729, 8.464, 19.531], [9.386, 8.21, 23.559], [8.831, 5.219, 17.03], [9.391, 7.682, 19.882], [7.684, 6.122, 13.674], [7.634, 5.725, 21.791], [9.383, 1.588, 22.078], [0.972, 7.5, 17.754], [9.385, 6.84, 22.084], [2.385, 5.398, 23.604], [0.335, 4.819, 17.56], [3.234, 9.861, 13.97], [9.729, 4.645, 20.0], [2.412, 1.875, 19.93], [2.385, 2.958, 23.542], [0.629, 2.997, 21.592], [9.385, 0.153, 23.611], [2.384, 1.586, 22.072], [7.633, 2.998, 21.589], [0.688, 2.102, 17.749], [9.383, 5.398, 23.604], [0.635, 5.722, 21.79], [6.87, 5.527, 16.325], [0.634, 8.248, 21.602], [7.494, 8.272, 19.352], [0.634, 9.504, 23.185], [5.884, 6.84, 22.082], [5.882, 2.955, 23.543], [2.187, 0.59, 18.139], [5.733, 7.057, 19.939], [1.382, 4.901, 14.146], [4.135, 5.722, 21.785], [2.384, 8.21, 23.556], [9.092, 1.1, 17.921], [8.421, 0.906, 13.53], [7.041, 7.502, 15.232], [3.911, 6.906, 17.936], [9.205, 4.06, 15.309], [2.706, 4.419, 16.517], [0.81, 8.252, 14.836], [0.907, 3.411, 15.641], [4.776, 9.64, 16.268], [8.545, 8.786, 14.06], [2.671, 9.925, 16.689], [3.631, 3.589, 17.052], [10.171, 7.538, 13.192], [5.402, 0.215, 19.409], [3.469, 2.302, 17.522], [4.488, 8.501, 12.187], [6.746, 10.092, 15.338], [8.886, 1.291, 11.54], [4.747, 4.159, 17.593], [5.843, 9.604, 20.063]]}, "run_times": ["melt and quench of 2 cells with the learned potential PET-MAD, 64 runs (164 atoms): 1,966 to 5,581 s each on 4 vCPUs (AMD EPYC, Intel Xeon).", "r²SCAN relaxation, 127 runs (164 atoms): 121 to 955 s each on 16 vCPUs (AMD EPYC, Intel Xeon).", "HSE06 single point, 4 runs (164 atoms): 541 to 671 s each on 16 vCPUs (AMD EPYC)."]}